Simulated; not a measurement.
{"formula": "CaSb2F8", "space_group": "C2/m", "property": "spin–orbit splittings at the band edges", "method": {"name": "r²SCAN with spin–orbit coupling", "program": "dft", "known_error": "In our tests on 11 semiconductors with no atom heavier than tellurium, r²SCAN's split-off energies were typically 5% under the measured ones (in Carrier and Wei, arXiv:cond-mat/0403409), while its gaps are usually too narrow, and its spin splittings have had only one test against measurement (Sakano et al., arXiv:1205.3005)."}, "notes": ["The bands, and so the gap, were made self-consistent with spin–orbit coupling, with no atom moved.", "The crystal has an inversion, which with time reversal keeps every level twofold, so no band's spins are split.", "Coordinates of k are in the reciprocal axes of the conventional cell.", "The remaining notes are on the crystal's structure and ground state.", "The gap of a halide in r²SCAN+rVV10 is typically 25 to 35% too narrow, by our tests."], "values": {"r²SCAN_gap_without_the_coupling_eV": 5.01, "r²SCAN_gap_with_the_coupling_eV": 4.96, "valence_top_at": "Γ", "conduction_bottom_at": "zone-boundary point k = (0, 0, 0.5)", "valence_spin_splitting_meV": 0, "valence_spin_splitting_coefficient_α_eV_Å": 0, "conduction_spin_splitting_meV": 0, "conduction_spin_splitting_coefficient_α_eV_Å": 0}, "structure": {"cell": {"a": 9.615, "b": 7.192, "c": 5.158, "beta": 106.9}, "sites": [["Ca", "2a", 0, 0, 0], ["Sb", "4i", 0.3389, 0, 0.6805], ["F", "4i", 0.1377, 0, 0.7041], ["F", "4i", 0.3891, 0, 0.0806], ["F", "8j", 0.1554, 0.2121, 0.2395]], "relaxed_in": "r²SCAN+rVV10", "starting_structure": "a calculated one from the Alexandria database"}, "ground_state": {"method": "r²SCAN+rVV10", "program": "dft", "energy_above_hull_meV_per_atom": 23, "magnetic_order": "none"}, "notes_on_the_results": {"notes": ["Without the coupling, neither edge is a threefold level that lies clear of the other bands, so no split-off energy is given."]}, "run_times": {"this_property": ["r²SCAN single point, 2 runs (11 atoms): 7 s (60 k-points) and 10 s (224 k-points) on 4 vCPUs (AMD EPYC).", "r²SCAN single point with band energies (11 atoms, 60 k-points, bands at 118 k-points): 5 s on 16 vCPUs (AMD EPYC).", "r²SCAN single point with band energies, 2 runs (11 atoms, 60 k-points): 9 s (bands at 34 k-points) and 9 s (bands at 30 k-points) on 4 vCPUs (AMD EPYC).", "r²SCAN+SOC single point with band energies (11 atoms, 60 k-points, with a search for the band edges over many further k-points): 16 s on 16 vCPUs (AMD EPYC).", "Together these used 7.9 vCPU-minutes."]}}